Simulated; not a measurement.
{"material": "amorphous Hf₃₃La₃₀Al₂₉Si₈ oxide", "family": "amorphous high-κ oxides", "design": {"base": "Hf", "second": "Al", "second_percent": 29, "third": "Si", "third_percent": 8, "fourth": "La", "fourth_percent": 30, "nitrogen": 0}, "nominal_atomic_percent": {"Al": 10.72, "Hf": 12.2, "La": 11.09, "O": 63.03, "Si": 2.96}, "method": "One cell of this glass, which learned potentials quenched from the melt and DFT then relaxed. One cell's values scatter about the glass's. Springs kept the hot anions from pairing. So fast a quench leaves more disorder than a real glass has, and the composition may really crystallise or unmix. VASP then calculated the cells in r²SCAN+rVV10 at one k-point, without spin. A learned potential proposes how the ions follow a strain or a field, and directions in which it slides are pinned. That can leave one cell's modulus a fifth too high. The moduli are Voigt's averages, an upper bound. Neighbours are counted within 1.32 times the cation's usual distance to its three nearest anions, and their means are over the cations. The mean bond length averages each kind of bond's median. The formation energy is from the elements' crystals and molecules, with no correction. The electrons' responses are plain r²SCAN's. The spectrum is of independent electrons on a finer mesh, with the empty bands raised by HSE06's shift. Tauc's line is fitted where α is 30,000 to 200,000 per cm, and no gap is given where it ends well below the cells' lowest transitions. The index is at 633 nm, from ε∞ in a finite field, with that spectrum's dispersion.", "check_against_measurements": {"summary": "Against measurements on dense films and bulk glasses of oxides and oxynitrides, this method's mean error, and its root-mean-square error in a change, were: density 1% low and 5% (45 cases); Young's modulus 18% low and 21% (29 cases); index 1% high and 3% (34 cases); dielectric constant κ 3% low and 37% (76 cases); Tauc gap 13% low and 23% (31 cases, and 1 with no value). Over amorphous materials of all sorts, they were 1% high and 2% for 50 bond lengths, and 1% high and 13% for 53 coordination numbers. No formation energy or thermal conductivity was compared.", "properties": {"density": {"bar": "met", "least_change_taken_as_resolved": "12%"}, "Young's modulus": {"bar": "missed, with an error in a change of 21% (23% among films), against a bar of 11% and 64% for predicting no change", "least_change_taken_as_resolved": "26%"}, "refractive index": {"bar": "missed, with an error in a change of 4.1% among films, against a bar of 3.5% and 19% for predicting no change", "least_change_taken_as_resolved": "7%"}, "dielectric constant κ": {"bar": "missed, with an error in a change of 37% (45% among films), against a bar of 15% and 90% for predicting no change", "least_change_taken_as_resolved": "57%"}, "Tauc gap": {"bar": "missed, with an error in a change of 23%, against a bar of 9% and 39% for predicting no change", "least_change_taken_as_resolved": "26%"}, "mean bond length": {"bar": "missed, with an error in a change of 2.7% among films, against a bar of 2% and 22% for predicting no change", "least_change_taken_as_resolved": "4%"}, "mean coordination number": {"bar": "missed, with an error in a change of 13% (15% among films), against a bar of 10% and 69% for predicting no change", "least_change_taken_as_resolved": "17%"}}}, "known_limit": "In the comparison with measurements, five of nine films with much La or Zr had a calculated κ of 1.6 to 1.8 times the measured one, though two of LaLuO₃ had a third too little. So a rise in κ that comes from adding either may not be real.", "atoms_in_the_cell": {"Al": 10, "Hf": 12, "La": 12, "O": 63, "Si": 3}, "density_g_per_cm3": 6.346, "youngs_modulus_gpa": 113.083, "mean_coordination": 5.757, "mean_bond_length_angstrom": 2.185, "formation_energy_ev_per_atom": -3.587, "static_dielectric_constant": 16.304, "refractive_index": 1.933, "tauc_gap_ev": 5.829, "bulk_modulus_gpa": 102.118, "shear_modulus_gpa": 42.983, "electronic_dielectric_constant": 3.648, "hse06_gap_between_levels_at_gamma_ev": 5.476, "failures": [], "structure_from_the_learned_potential": {"cubic_cell_side_angstrom": 11.093, "positions_angstrom": {"Al": [[3.329, 4.227, 5.653], [5.449, 11.085, 2.19], [6.08, 3.763, 6.707], [6.269, 0.827, 7.944], [7.211, 1.254, 10.83], [6.714, 8.308, 10.209], [7.402, 9.596, 3.718], [7.552, 5.7, 5.117], [9.901, 0.347, 2.014], [8.882, 8.825, 0.978]], "Hf": [[1.378, 5.568, 8.18], [7.517, 6.523, 2.071], [10.075, 10.664, 5.637], [1.883, 5.612, 2.784], [10.857, 4.851, 5.749], [10.324, 5.634, 0.039], [3.982, 3.396, 9.376], [6.981, 5.286, 10.072], [4.282, 10.89, 10.167], [0.468, 2.283, 3.471], [8.646, 3.156, 1.339], [0.832, 2.195, 7.386]], "La": [[9.802, 10.757, 8.985], [9.397, 7.186, 7.964], [10.52, 7.875, 3.633], [4.733, 3.722, 2.339], [8.787, 3.113, 8.322], [7.847, 1.982, 4.485], [2.115, 10.052, 2.132], [4.488, 7.475, 3.752], [1.707, 9.026, 6.894], [5.068, 6.839, 7.587], [3.034, 6.635, 10.84], [1.291, 2.129, 10.929]], "O": [[8.72, 1.086, 0.82], [9.567, 9.375, 7.155], [2.324, 4.595, 9.653], [6.011, 9.299, 4.739], [10.738, 1.847, 8.967], [4.468, 1.27, 2.959], [6.957, 2.935, 2.4], [5.874, 0.39, 0.488], [0.61, 0.24, 6.905], [0.551, 10.907, 10.522], [2.05, 7.695, 3.081], [0.424, 8.946, 8.918], [0.318, 6.649, 6.672], [0.365, 1.13, 1.768], [3.633, 5.754, 1.715], [5.848, 10.401, 7.201], [1.791, 3.532, 2.675], [1.829, 4.318, 6.524], [9.927, 0.661, 3.788], [6.841, 4.458, 8.131], [8.254, 9.162, 10.487], [8.508, 6.408, 3.81], [4.971, 1.378, 9.054], [8.882, 9.374, 4.548], [9.519, 7.2, 1.161], [4.421, 9.642, 2.4], [8.969, 5.391, 6.229], [4.026, 8.688, 6.169], [5.954, 5.823, 2.949], [3.83, 2.973, 0.135], [0.106, 2.816, 5.405], [0.99, 5.883, 1.003], [6.518, 2.081, 6.786], [7.588, 0.761, 9.158], [10.393, 3.639, 0.249], [9.071, 1.13, 6.49], [2.029, 0.907, 3.971], [3.774, 2.713, 4.916], [0.507, 9.415, 4.934], [6.235, 6.671, 5.714], [6.546, 6.939, 0.245], [10.859, 4.086, 7.752], [6.852, 4.073, 5.159], [10.108, 9.744, 1.767], [3.358, 5.414, 4.386], [4.452, 4.344, 7.018], [9.68, 3.123, 3.038], [7.543, 8.62, 2.211], [6.98, 0.087, 3.12], [8.925, 5.345, 9.511], [8.195, 5.064, 0.856], [4.934, 5.223, 9.774], [7.029, 7.174, 8.869], [3.012, 0.287, 0.448], [2.716, 10.136, 9.037], [2.408, 2.256, 8.58], [2.761, 6.999, 8.205], [0.221, 5.615, 3.988], [5.196, 9.106, 10.023], [7.338, 3.042, 10.592], [0.139, 6.386, 9.52], [4.144, 0.083, 5.335], [1.978, 8.736, 0.092]], "Si": [[1.436, 9.668, 9.975], [3.574, 1.228, 4.326], [5.053, 9.929, 5.884]]}}, "structure_relaxed_by_dft": {"cubic_cell_side_angstrom": 11.06, "positions_angstrom": {"Al": [[3.322, 4.22, 5.644], [5.411, 11.043, 2.183], [6.065, 3.748, 6.683], [6.246, 0.823, 7.916], [7.184, 1.238, 10.807], [6.693, 8.287, 10.182], [7.383, 9.571, 3.707], [7.523, 5.687, 5.095], [9.883, 0.344, 2.003], [8.882, 8.811, 0.968]], "Hf": [[1.373, 5.536, 8.156], [7.51, 6.516, 2.066], [10.08, 10.649, 5.601], [1.88, 5.595, 2.775], [10.811, 4.842, 5.725], [10.296, 5.604, 0.038], [3.991, 3.389, 9.329], [6.963, 5.262, 10.054], [4.259, 10.847, 10.125], [0.478, 2.304, 3.451], [8.616, 3.141, 1.334], [0.831, 2.181, 7.35]], "La": [[9.766, 10.748, 8.924], [9.385, 7.185, 7.959], [10.5, 7.851, 3.615], [4.7, 3.7, 2.311], [8.775, 3.105, 8.295], [7.817, 1.98, 4.464], [2.071, 10.029, 2.146], [4.464, 7.448, 3.728], [1.682, 8.982, 6.883], [5.06, 6.833, 7.581], [3.027, 6.63, 10.807], [1.3, 2.14, 10.889]], "O": [[8.693, 1.066, 0.822], [9.571, 9.348, 7.105], [2.316, 4.567, 9.628], [5.999, 9.256, 4.726], [10.724, 1.853, 8.94], [4.413, 1.254, 2.929], [6.929, 2.907, 2.398], [5.85, 0.359, 0.482], [0.633, 0.224, 6.887], [0.515, 10.886, 10.498], [2.014, 7.674, 3.072], [0.384, 8.904, 8.908], [0.312, 6.637, 6.64], [0.378, 1.13, 1.775], [3.64, 5.77, 1.725], [5.833, 10.351, 7.192], [1.834, 3.513, 2.646], [1.812, 4.307, 6.487], [9.893, 0.68, 3.773], [6.801, 4.429, 8.124], [8.236, 9.146, 10.449], [8.497, 6.414, 3.816], [4.945, 1.374, 9.016], [8.863, 9.368, 4.537], [9.504, 7.18, 1.149], [4.389, 9.596, 2.391], [8.926, 5.359, 6.225], [3.992, 8.66, 6.14], [5.959, 5.799, 2.947], [3.829, 2.953, 0.127], [0.096, 2.813, 5.384], [0.993, 5.849, 0.995], [6.51, 2.067, 6.751], [7.557, 0.763, 9.135], [10.368, 3.608, 0.248], [9.099, 1.144, 6.523], [1.999, 0.92, 4.005], [3.782, 2.719, 4.897], [0.534, 9.422, 4.872], [6.2, 6.641, 5.704], [6.541, 6.926, 0.252], [10.833, 4.08, 7.729], [6.833, 4.058, 5.136], [10.116, 9.709, 1.779], [3.332, 5.41, 4.383], [4.434, 4.326, 7.018], [9.649, 3.132, 3.034], [7.54, 8.61, 2.2], [6.935, 0.094, 3.126], [8.902, 5.321, 9.487], [8.185, 5.047, 0.867], [4.918, 5.22, 9.76], [7.023, 7.154, 8.845], [2.993, 0.274, 0.437], [2.683, 10.096, 9.012], [2.414, 2.256, 8.53], [2.752, 6.976, 8.18], [0.21, 5.576, 3.953], [5.154, 9.047, 9.985], [7.301, 3.03, 10.578], [0.146, 6.359, 9.494], [4.153, 0.099, 5.326], [1.938, 8.708, 0.112]], "Si": [[1.398, 9.64, 9.958], [3.558, 1.231, 4.32], [5.038, 9.891, 5.865]]}}, "run_times": ["melt and quench on the learned potential PET-MAD-S 1.6, 6 runs (100 to 103 atoms): 5,113 to 9,048 s each on 4 vCPUs (AMD EPYC).", "r²SCAN+rVV10 relaxation in VASP, 6 runs (100 to 103 atoms): 342 to 4,093 s each on 16 vCPUs (AMD EPYC, Intel Xeon).", "r²SCAN response to a field in VASP, 4 runs (100 to 103 atoms): 1,158 to 3,073 s each on 16 vCPUs (AMD EPYC, Intel Xeon).", "r²SCAN+rVV10 force constants in VASP, 4 runs (100 to 103 atoms): 616 to 2,766 s each on 16 vCPUs (AMD EPYC, Intel Xeon).", "r²SCAN+rVV10 elastic constants in VASP, 6 runs (100 to 103 atoms): 1,207 to 3,903 s each on 16 vCPUs (AMD EPYC, Intel Xeon).", "HSE06 levels in VASP, 4 runs (100 to 103 atoms): 375 to 533 s each on 16 vCPUs (AMD EPYC).", "r²SCAN optical spectrum in VASP, 4 runs (100 to 103 atoms): 1,059 to 1,242 s each on 16 vCPUs (AMD EPYC)."]}